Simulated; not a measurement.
{"formula": "Ti4CoPd", "space_group": "P4/mmm", "property": "relaxed structure and formation energy", "method": {"name": "r²SCAN", "program": "dft", "known_error": "On magnetic metals in our tests, it missed measured formation enthalpies by 0.08 eV per atom and volumes by 2% on average. Its competing phases and elements may have used any of our builds. Put on one zero, their energies agreed within 0.13 meV per atom in nine of ten, but about one magnetic run in fifty ended in another state."}, "notes": ["A learned potential took the relaxation's first steps, and DFT finished it. No distortion of lower symmetry was looked for, except any that an order of spins or orbitals brings, so the crystal may be unstable against one.", "The hull is built from a list of measured and predicted phases of these elements, in the same method. Most of those were relaxed by a learned potential and then loosely by DFT, which in a few left the potential's cell as it was.", "In our tests the cohesive energies of 22 transition metals missed by 0.4 eV per atom on average, and a compound carries its elements' errors in proportion.", "The states at the Fermi level are averaged over about 0.1 eV.", "A label such as Ti1 counts that element's sites, in the structure's order.", "The formation energy is relative to ω-Ti (lower in r²SCAN than its usual form), ferromagnetic fcc Co (lower in r²SCAN than its usual form) and fcc Pd (ferromagnetic in r²SCAN, unlike the real metal; the moments lower that metal by about 10 meV per Pd atom).", "Our list of phases has no other structure of this formula, so none was compared.", "r²SCAN puts the magnetic metals Cr, Fe and Co too low in energy beside many of their compounds, so one that has been made can seem unstable, most of all where that element is among its competing phases. In our tests, the formation energies of CoSb, Co₂P, Zr₂Co, HfCo₂, FeGe, FeSi and Cr₃Si lay about 0.1 to 0.2 eV per atom above measured ones, but those of Pt's alloys with Cr or Fe (CrPt₃, FePt, FePt₃ and Fe₃Pt) lay about as far below.", "r²SCAN can give a metal moments that are too large, or that the real one lacks, and can choose the wrong order."], "caution": "Some of these results are doubtful; see the notes after them.", "structure": {"cell": {"a": 3.03, "c": 9.906}, "sites": [["Ti", "2g", 0, 0, 0.3291], ["Ti", "2h", 0.5, 0.5, 0.1494], ["Co", "1a", 0, 0, 0], ["Pd", "1d", 0.5, 0.5, 0.5]], "relaxed_in": "r²SCAN", "before_relaxation": {"source": "a calculated one from the Open Quantum Materials Database", "space_group": "P4/mmm", "cell": {"a": 3.04, "c": 9.837}, "sites": [["Ti", "2g", 0, 0, 0.3273], ["Ti", "2h", 0.5, 0.5, 0.1498], ["Co", "1a", 0, 0, 0], ["Pd", "1d", 0.5, 0.5, 0.5]]}}, "values": {"formation_energy_eV_per_atom": -0.355, "energy_above_hull_meV_per_atom": 9, "cohesive_energy_eV_per_atom": 4.95, "band_gap_eV": 0.0, "states_at_fermi_level_per_eV_per_atom": 0.65, "unenhanced_sommerfeld_coefficient_mJ_per_K2_per_mol_of_atoms": 1.54, "density_g_per_cm3": 6.51, "volume_Å3_per_atom": 15.16, "magnetic_order": "ferromagnetic", "kind_of_order_is_decided_in_this_method": false, "net_moment_μB_per_formula_unit": 0.57, "dimensions_of_bonding": 3, "is_polar": false, "nearest_neighbours_Å": {"Ti–Co": 2.6, "Ti–Pd": 2.73}, "neighbours": {"Ti1": "4 Pd at 2.73 Å, 9 Ti (4 at 2.79, 4 at 3.03 and 1 at 3.39 Å) and 1 Co at 3.26 Å", "Ti2": "4 Co at 2.60 Å and 9 Ti (4 at 2.79, 1 at 2.96 and 4 at 3.03 Å)", "Co": "8 Ti at 2.60 Å and 4 Co at 3.03 Å", "Pd": "8 Ti at 2.73 Å and 4 Pd at 3.03 Å"}, "lowest_mixture_of_other_formulas": [{"formula": "Ti3Pd", "space_group": "Pm-3n", "share_of_atoms": 0.667, "formation_energy_eV_per_atom": -0.342, "structure_is_from": "the Materials Project"}, {"formula": "TiCo", "space_group": "Pm-3m", "share_of_atoms": 0.333, "formation_energy_eV_per_atom": -0.408, "structure_is_from": "the Materials Project"}], "energy_above_that_mixture_meV_per_atom": 9}, "notes_on_the_results": {"notes": ["The relaxed crystal is itself among the listed phases, one from OQMD.", "The magnetic order is undecided, since the lowest states are too close to rank with confidence."]}, "run_times": {"relaxation_and_ground_state": ["The learned potential PET-OMat, first guess at the structure, which DFT may not use (6 atoms): 8 s on 4 vCPUs (AMD EPYC).", "r²SCAN single point, 12 runs: from 11 s (6 atoms, 392 k-points, spin-polarised, light settings) to 39 s (6 atoms, 1,024 k-points, spin-polarised) on 4 vCPUs (Intel Xeon), summing to 4.4 min.", "r²SCAN single point, 3 runs (spin-polarised): from 9 s (12 atoms, 512 k-points) to 17 s (24 atoms, 96 k-points, light settings) on 16 vCPUs (AMD EPYC), summing to 39 s.", "r²SCAN relaxation, 2 runs (6 atoms, spin-polarised): 8 s (432 k-points, 5 steps) and 10 s (972 k-points, 6 steps) on 16 vCPUs (AMD EPYC).", "r²SCAN single point with band energies (6 atoms, 1,024 k-points, bands at 234 k-points, spin-polarised): 23 s on 16 vCPUs (Intel Xeon).", "Together these used 39 vCPU-minutes."]}}